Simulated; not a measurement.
{"film": "amorphous In–Ga–Zn oxide (In:Ga:Zn = 4:2:3)", "defect": "one H in an oxygen vacancy", "method": "Plane-wave PAW DFT in VASP 6.6.1, with the potentials In_d, Ga_d_GW, Zn, O and H, at 450 eV, in a periodic amorphous cell of about 72 metal atoms, made self-consistent at the one k-point (¼, ¼, ¼). Each run begins with a rough one in PBEsol, which in a charged cell gives a BRMIX warning, as it starts from neutral atoms. Every run is a single point at a structure that r²SCAN relaxed in our DFT code, in a cell that a learned potential had quenched. A defect's structure is a minimum from a search about one site. It needn't be the lowest there, nor its charge the stable one. The cell has one defect for about 100 O, and a uniform background cancels any charge. Its O are matched to the perfect film's by the least movement, which also names any vacant site, and a distance from the defect is from the nearest of that site and its H. r²SCAN and LAK are meta-GGAs, and HSE06 is a screened hybrid. A quadrupole coupling, as NMR sees it, is C_Q = eQV_zz/h, where V_zz is the largest principal value in size of the electric field gradient at the nucleus, with the atoms at rest and no spin. η is that tensor's asymmetry, from 0 to 1, and near 1 the sign of C_Q means little. Q is 2.85783 for ²H, −25.58 for ¹⁷O, 772 for ¹¹⁵In, 107 for ⁷¹Ga and 122 for ⁶⁷Zn, in mb (Pyykkö, Mol. Phys. 116, 1328, 2018), the last good to 8%. The cores are frozen, so their polarisation is left out. The atoms described are any H, any hydroxyl's O, the nearest metal to any H on metal and, where electrons are trapped, the nearby metal or pair of metals whose spheres gain most s electrons in r²SCAN. Beside an H, those must also match the metals that hold the electrons in our DFT code. If that leaves no O or no metal, the most changed one is added, which is that within 4 Å whose 1s level the defect moves most, up or down. In, Ga and Zn count as bonded to O within 2.65, 2.35 and 2.5 Å, and to H within 2.45, 2.2 and 2.25, and H to O within 1.3.", "film's_making": "The film is modelled by 6 cubic, periodic and stoichiometric cells of 168 atoms, with no surface and no hydrogen of their own. A learned potential cooled each from a melt, at 10 K/ps from 1,900 to 700 K, at no pressure. 2 more of this film's cells were dropped for beginning to crystallise. r²SCAN relaxed the cells to zero pressure, though a cube keeps a shear stress of about 1 GPa, and aged them: it put a vacancy (neutral, and +2) or a proton at each O, or a hydride beside each metal atom, relaxed, undid that and relaxed again, and kept any form that was over 0.04 eV lower with no O–O or metal–metal bond. A wider search can still find lower ones. A sputtered or ALD film isn't made so, and its structure may differ.", "known_errors": "Against PySCF's r²SCAN with all electrons in 11 small molecules, the gradients at In, Ga and Zn were on average 10 to 12% too small with the usual potentials, and 2 to 4% with semicore ones, which free the next s and p shells. With either they were about 4% too small at O, and 3% too large at H. In four cells of amorphous InGaZnO₄, semicore potentials raised In's by 10%, Ga's by 9% and Zn's by 4%. No value here is corrected for that. In five defects' cells with the usual potentials, a cutoff of 600 eV or four k-points moved an element's in r²SCAN by under 1% on average. No larger cell was tried, and no second code has repeated a film.", "lab_check": "Against seven measured couplings of Zn, Ga and O in crystalline oxides and hydroxides, r²SCAN's median miss was 20%, which misses our bar of 15%, LAK's 20% and HSE06's 18%. r²SCAN's were 20 to 26% too small at three Ga, 43% at the one Zn, and up to 17% too large at three O. With semicore potentials, which we tried afterwards, its median miss was 18%. We found none at In or H, or in a film.", "series": "Quadrupole couplings: single H atoms in oxygen vacancies in amorphous In–Ga–Zn oxide (In:Ga:Zn = 4:2:3)", "cell": {"name": "cell 2, site 73", "atoms_with_no_defect": "In32 Ga16 Zn24 O96", "side_Å": 12.93, "film's_density_g/cm³": 6.04}, "charge": "+1", "hydrogen_is": "H on metal", "metals_about_the_vacant_site_in_the_perfect_film": "In2Zn2", "atoms_within_4_Å_of_the_defect_or_described_below,_by_their_numbers_in_this_cell,_xyz_in_Å": "the vacant site: -0.16 -0.01 0.36; H 167: 0.00 0.00 0.00; In 6: 1.69 -0.79 0.30; In 21: 0.06 1.18 -1.61; Zn 64: -2.00 -1.30 0.27; O 92: -1.74 -0.94 2.23; Zn 65: -0.13 -0.11 2.98; O 144: 1.56 -0.61 2.37; O 165: 1.67 -0.19 -2.20; O 72: -1.03 -2.04 -1.57; O 85: 1.45 2.43 -0.21; O 83: -2.95 0.41 -0.03; O 105: -1.60 2.53 -1.30; O 111: 1.62 -2.83 -0.07; O 84: -1.21 0.52 -3.09; In 5: -2.60 2.33 0.57; O 89: 3.48 0.00 -0.16; Ga 36: 0.21 -3.36 -1.14; O 87: -0.81 -3.64 0.60; Ga 38: -1.33 -1.27 -3.28; O 166: -1.44 3.39 1.79; Ga 32: 3.40 0.39 -1.95", "nuclei": [{"nucleus": "²H of atom 167", "is": "an H on metal", "neighbours_(and_how_many_O_each_metal_has)": "In at 1.89 Å (4 O), In at 2.00 Å (5 O); nearest O at 2.77 and 2.77 Å", "C_Q_MHz": {"r²SCAN": 0.035, "LAK": 0.036, "HSE06": 0.036}, "η": {"r²SCAN": 0.84, "LAK": 0.86, "HSE06": 0.85}}, {"nucleus": "¹⁷O of atom 92", "is": "the most changed O within 4 Å", "neighbours_(and_how_many_O_each_metal_has)": "Ga at 1.92 Å (4 O), Zn at 1.96 Å (3 O), Zn at 2.00 Å (4 O), Zn at 2.13 Å (4 O)", "from_the_defect_Å": 2.62, "in_the_perfect_film": "Ga at 1.89 Å (4 O), Zn at 1.98 Å (4 O), Zn at 2.01 Å (4 O), Zn at 2.03 Å (5 O)", "moved_from_there_Å": 0.15, "in_the_perfect_film_in_r²SCAN": {"C_Q_MHz": -1.79, "η": 0.48}, "C_Q_MHz": {"r²SCAN": 1.76, "LAK": 1.66, "HSE06": 1.84}, "η": {"r²SCAN": 0.61, "LAK": 0.66, "HSE06": 0.65}}, {"nucleus": "¹¹⁵In of atom 6", "is": "the nearest metal to an H on metal", "neighbours": "O at 2.01, 2.07, 2.08 and 2.58 Å; H at 1.89 Å; nearest metal Ga at 3.07 Å", "from_the_defect_Å": 1.89, "in_the_perfect_film": "O at 2.02, 2.07, 2.10, 2.12 and 2.61 Å; nearest metal Zn at 3.04 Å", "moved_from_there_Å": 0.18, "in_the_perfect_film_in_r²SCAN": {"C_Q_MHz": 207, "η": 0.7}, "C_Q_MHz": {"r²SCAN": 154, "LAK": 149, "HSE06": 159}, "η": {"r²SCAN": 0.98, "LAK": 0.99, "HSE06": 0.98}}], "other_atoms_within_4_Å": {"columns": "the atom (and its neighbours), its distance from the defect in Å, C_Q in MHz in the perfect film in r²SCAN, the same here in r²SCAN, LAK and HSE06, and η here in r²SCAN", "rows": ["In 21 (5 O and 1 H, was 6 O) 2.00 -149 144 141 158 0.56", "Zn 64 (4 O, was 5 O) 2.25 -13.1 -12.2 -12.5 -12.5 0.97", "Zn 65 (3 O, was 4 O) 2.62 32.1 54.5 55.6 55.1 0.35", "O 144 (In2Zn, was In2Zn2) 2.71 2.60 4.11 3.77 4.34 0.12", "O 165 (In2GaZn) 2.77 3.77 3.56 3.29 3.74 0.53", "O 72 (Ga2Zn2) 2.77 -3.03 3.01 2.86 3.11 0.61", "O 85 (InGa2) 2.84 5.76 5.86 5.53 6.08 0.60", "O 83 (In2Zn) 2.85 5.99 6.01 5.72 6.20 0.21", "O 105 (In2Zn2) 3.26 0.74 -0.75 -0.81 0.80 0.97", "O 111 (In3Ga) 3.26 2.78 2.89 2.74 2.98 0.88", "O 84 (InGaZn) 3.36 4.23 4.18 3.86 4.37 0.33", "In 5 (4 O) 3.39 -356 -338 -334 -363 0.59", "O 89 (InGaZn) 3.48 4.90 4.97 4.54 5.22 0.46", "Ga 36 (5 O) 3.56 13.4 14.1 14.4 14.4 0.23", "O 87 (In2Ga) 3.70 4.20 -3.76 -3.51 -4.00 0.87", "Ga 38 (4 O) 3.76 15.5 17.0 17.1 17.8 0.51", "O 166 (InZn2) 3.91 4.95 4.90 4.41 5.16 0.35", "Ga 32 (4 O) 3.94 -18.9 -18.7 -18.8 -19.6 0.71"]}, "run_times": ["r²SCAN ground state, with core levels and field gradients, in VASP, 2 runs (168 atoms): 508 to 621 s each on 16 vCPUs (Intel Xeon).", "LAK ground state, with core levels and field gradients, in VASP (168 atoms): 594 s on 16 vCPUs (Intel Xeon).", "HSE06 ground state, with core levels and field gradients, in VASP (168 atoms): 3,603 s on 16 vCPUs (AMD EPYC)."]}